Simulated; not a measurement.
{"formula": "Pd5AuZn6", "space_group": "Cmmm", "property": "optical response and colour of a metal", "method": {"name": "r²SCAN", "program": "dft", "known_error": "In our tests on 21 metals, its reflectance near 633 nm missed the measured one by 4 percentage points in the median, but by 19 to 28 in copper, TiN and AuAl₂, and in an earlier test by 38 in VN."}, "notes": ["The spectrum is that of independent particles, without local fields or spin–orbit coupling. The free electrons' damping isn't calculated, but taken as 0.1 eV. The transitions between bands are smeared by 0.1 eV, and their lifetimes, which would smooth peaks and dips, are left out.", "A reflectance is a flat surface's at normal incidence, and the colour is that of its mirror reflection in daylight. They and ε are means over polarisations. The film is free-standing and has that mean ε, and the sunlight is AM1.5G. The sphere is far smaller than the wavelength, and a value for a range is a mean over photon energy.", "The lowest plasmon is taken as the first energy at which ε₁ rises through zero with an ε₂ under 2, or under 5 if that zero is sharp."], "caution": "The crystal's structure or ground state is in some doubt; see the notes after the results.", "values": {"unscreened_plasma_energy_of_free_electrons_eV": 7.18, "least_unscreened_plasma_energy_over_polarisations_eV": 6.17, "polarisation_of_plasmon_and_onset": "along c", "lowest_plasmon_eV": null, "interband_onset_eV": null, "reflectance_percent": {"450 nm": 46, "550 nm": 56, "633 nm": 67, "650 nm": 69}, "permittivity_at_633_nm": {"ε1": -8.4, "ε2": 8.6}, "interband_ε2": {"0.5 eV": 31, "0.75 eV": 19, "1 eV": 15, "1.25 eV": 12, "1.5 eV": 9.8, "2 eV": 7.8, "3 eV": 8.2, "5 eV": 6.7}, "plasmonic_quality_−ε1/ε2_at_633_nm": 0.98, "colour_CIELAB": {"L*": 80, "a*": 4, "b*": 11, "C*": 12}, "sunlight_absorbed_by_an_opaque_piece_percent": 30, "daylight_through_a_10_nm_film_percent": 43, "width_of_hyperbolic_range_eV": 0.0, "absorption_of_a_small_sphere_in_water_um2_per_um3": {"400 to 700 nm": 27, "700 to 1350 nm": 4.3}, "mean_interband_ε2_from_800_to_2500_nm": 16}, "structure": {"cell": {"a": 4.034, "b": 12.102, "c": 6.982}, "sites": [["Pd", "2a", 0, 0, 0], ["Pd", "4i", 0, 0.3338, 0], ["Pd", "4j", 0, 0.334, 0.5], ["Au", "2d", 0, 0, 0.5], ["Zn", "4l", 0, 0.5, 0.2417], ["Zn", "8n", 0, 0.1694, 0.2458]], "relaxed_in": "r²SCAN", "starting_structure": "a calculated one from the Alexandria database"}, "ground_state": {"method": "r²SCAN", "program": "dft", "energy_above_hull_meV_per_atom": 4, "magnetic_order": "none"}, "notes_on_the_results": {"notes": ["The free electrons' plasma energy is 7.18 eV (6.2 along a, 6.2 along b and 8.9 along c). The plasmon is given for light polarised along c, where the crystal conducts best. That polarisation's ε₁ first rises through zero at 10.63 eV, but with an ε₂ of 2.3 that is too damped to count as a plasmon. With such a loss a zero counts only if its width is under a fifth of its energy, and this one's width is more than that energy. That polarisation has no plasmon up to 24 eV.", "For light polarised along c, the ε₂ of the transitions between bands is already over 1 at 0.3 eV, the lowest energy that is looked at, so no onset is given.", "At 633 nm, by axis, ε is −5.5 + 11i along a, −5.5 + 11i along b and −14 + 3.8i along c. Depending on the polarisation, it reflects 57% along a, 57% along b and 88% along c, a contrast of 31 points.", "The absorption of a small sphere of it in water has no strong, clear peak between 0.5 and 5 eV, but rises to 68 μm² per μm³ by 5 eV. The sphere's plasmon needs ε₁ near −3.5 and a small ε₂.", "From 3.30 eV to 4.63 eV, ε₁ is negative for one polarisation and positive for another, and that is the widest of several such stretches. But to count as hyperbolic it has to be larger in size than ε₂ in both, and no such range is 0.05 eV wide. Within that stretch it comes nearest at 4.44 eV, where ε is 0.91 + 7.8i along a, 0.94 + 7.8i along b and −1.7 + 7.4i along c.", "The remaining notes are on the crystal's structure and ground state.", "The crystal's relaxation moved far from the starting structure."]}, "run_times": {"this_property": ["r²SCAN single point with independent-particle optics (12 atoms, 384 k-points, 171 bands, k·p interpolation between the k-points): 5.0 min on 4 vCPUs (AMD EPYC)."]}}